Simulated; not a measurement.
{"formula": "CsAgHfTe2Se", "space_group": "P2_1/m", "property": "Bader charges", "method": {"name": "r²SCAN+rVV10, with Bader's analysis of the density", "program": "our DFT code", "known_error": "In our tests on over 100 crystals, our DFT code's and VASP's mean charges of an element differed by 0.01 e in the median, and by about 0.3 e at most, in perchlorates, where our DFT code's match a calculation with all the electrons."}, "notes": ["Sites are numbered by element in the order of the structure's list, and are given only where an element's atoms differ by 0.05 e or more.", "A Bader charge is not an oxidation state: in a salt it's usually smaller, and in an alloy it also counts how the atoms share the space.", "Our own script averages the atoms' charges, and gives any maximum of the density on a bond between two like atoms of a non-metal or metalloid to those atoms.", "The values leave out spin–orbit coupling.", "The remaining notes are on the crystal's structure and ground state.", "r²SCAN+rVV10 puts Cu's and Ag's filled d levels too high, so such a compound's gap is typically 0.6 to 1.1 eV too narrow, and can close."], "values": {"mean_charges_e": {"Cs": 0.78, "Ag": 0.07, "Hf": 1.97, "Te": -0.83, "Se": -1.16}, "charges_of_unlike_sites_e": {"Te1": -0.92, "Te2": -0.74}, "mean_basin_volumes_Å3": {"Cs": 37.3, "Ag": 21.1, "Hf": 14.3, "Te": 41.5, "Se": 31.6}}, "structure": {"cell": {"a": 9.232, "b": 4.125, "c": 10.729, "beta": 113.56}, "sites": [["Cs", "2e", 0.2355, 0.25, 0.227], ["Ag", "2e", 0.4297, 0.25, 0.8971], ["Hf", "2e", 0.8222, 0.25, 0.3507], ["Te", "2e", 0.3896, 0.25, 0.6268], ["Te", "2e", 0.7632, 0.25, 0.0698], ["Se", "2e", 0.9756, 0.25, 0.6253]], "relaxed_in": "r²SCAN+rVV10", "starting_structure": "a calculated one from the Open Quantum Materials Database"}, "ground_state": {"method": "r²SCAN+rVV10", "program": "our DFT code", "energy_above_hull_meV_per_atom": 0, "magnetic_order": "none"}, "run_times": {"this_property": ["Our DFT code, r²SCAN+rVV10 single point with Bader charges (12 atoms, 120 k-points): 30 s on 16 vCPUs (Intel Xeon)."]}}